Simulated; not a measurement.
{"formula": "KCu2TcBr8", "space_group": "P-1", "property": "magnetic ground state among collinear orders", "method": {"name": "r²SCAN+rVV10", "program": "dft", "known_error": "On insulators without a U in our tests, it told rightly whether a magnet has a net moment or is an antiferromagnet in 124 of 135, missed measured ordered moments by 0.4 μB on average, and gave an order to 9 of 22 that really have none. Its competing phases and elements may have used any of our builds. Put on one zero, their energies agreed within 0.13 meV per atom in nine of ten, but about one magnetic run in fifty ended in another state."}, "notes": ["The moments are spins alone, and a site's is that within a sphere whose radius is about 0.4 of its atom's shortest bond. That holds only a third to three quarters of a 4d or 5d ion's spin.", "A label such as Br2 counts that element's sites, in the structure's order.", "r²SCAN binds monovalent Cu in halides too weakly against divalent Cu and the metal, by 0.3 to 0.5 eV for each Cu atom in our tests against measurement. So it makes the real CuCl, CuBr and CuI unstable, and halides with less Cu too stable.", "Without a U, the gap in r²SCAN+rVV10 of a compound with moments on an open d shell can be several times too narrow."], "caution": "Some of these results are doubtful; see the notes after them.", "values": {"magnetic_order": "antiferromagnetic", "kind_of_order_is_decided_in_this_method": true, "net_moment_μB_per_formula_unit": 0.0, "site_moments_μB": {"Cu": [0.29, -0.29], "Tc": [2.1, -2.1], "Br2": [0.06, -0.06], "Br4": [0.08, -0.08]}, "list_of_orders": [{"order": "the ground state's order (spins opposed in all of the Tc–Tc pairs at 6.35 Å, all at 6.79 Å and all at 8.60 Å)", "energy_meV_per_magnetic_atom": -40}, {"order": "spins opposed in none of the Tc–Tc pairs at 6.35 Å, all at 6.79 Å and none at 8.60 Å", "energy_meV_per_magnetic_atom": -35}, {"order": "spins opposed in all of the Tc–Tc pairs at 6.35 Å, none at 6.79 Å and all at 8.60 Å", "energy_meV_per_magnetic_atom": -22}, {"order": "parallel spins on Tc with Cu opposed", "energy_meV_per_magnetic_atom": -17.9}, {"order": "parallel spins", "energy_meV_per_magnetic_atom": 0}]}, "structure": {"cell": {"a": 6.354, "b": 6.791, "c": 8.603, "alpha": 70.52, "beta": 81.05, "gamma": 82.77}, "sites": [["K", "1a", 0, 0, 0], ["Cu", "2i", 0.4788, 0.5182, 0.8124], ["Tc", "1g", 0, 0.5, 0.5], ["Br", "2i", 0.0876, 0.5073, 0.7778], ["Br", "2i", 0.1538, 0.8427, 0.361], ["Br", "2i", 0.358, 0.3014, 0.4581], ["Br", "2i", 0.4926, 0.7773, 0.9486]], "relaxed_in": "r²SCAN+rVV10", "starting_structure": "a calculated one from the Alexandria database"}, "ground_state": {"method": "r²SCAN+rVV10", "program": "dft", "energy_above_hull_meV_per_atom": 40}, "notes_on_the_results": {"notes": ["By their coarse meshes of k-points, the list's energies can be several meV off.", "Spins are opposed in all of the Tc–Tc pairs at 6.35 Å and in all at 6.79 Å. The spins form alternating (111) layers, 4.8 Å apart.", "This is the lowest state found from 18 collinear starts. The list's distances and energies, per Tc, are from rougher runs with fewer k-points, on the structure relaxed from parallel spins. With the full k-points, and relaxed only where that promised a gain, this state lies 22 meV per Tc below the state whose large Tc spins are parallel. Relaxing this order promised next to no gain, so its structure is the one to which the parallel start relaxed. The list leaves out further states, from −30 up. In the list, the state at 0 is a metal."]}}